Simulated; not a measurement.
{"series": "NH3* → NH2* + H* on Ru(0001)", "what_changes": "the layer that covers the face", "about": "These values are gathered from the members' own records, and the series may have further members that aren't given here. A pair of members is compared in the methods that have both. The methods disagree on it if two put it in opposite orders, each by more than any stated margin, and it's otherwise too close to tell if one is within that margin. Signs are counted likewise. A percentage is null where the mean size is within the margin. Agreement between methods doesn't show that they're right.", "quantities": [{"quantity": "the top above the free molecule, in eV", "methods_and_checks": ["Plane-wave PAW DFT. rev-vdW-DF2 made the structures and vibrations, from starts that learned potentials proposed, and r²SCAN+rVV10, optB88-vdW and RPBE are single points on those structures. optB88-vdW is close kin to rev-vdW-DF2, so their agreement shows little. RPBE has no dispersion, so it binds large fragments too weakly, to the slab and to each other. A star marks what is adsorbed. Energies are electronic, with no zero-point energy unless they say so. PET-MAD ran with D3 dispersion. A covered cell keeps its whole layer, and no barrier to getting through that is counted. Against 15 barriers of small molecules on Ru, Rh, Ir and NiAl, derived from measurements (three are those of functionals that match molecular beams, one of them RPBE), the mean absolute error was 0.41 eV (46% of the mean size) in rev-vdW-DF2, 0.50 (55%) in r²SCAN+rVV10, 0.35 (39%) in optB88-vdW and 0.16 (18%) in RPBE. On average rev-vdW-DF2 put the 7 from the gas 0.56 eV (77%) too low, the 5 splittings on the surface 0.29 eV (31%) too low and the 3 recombinations 0.28 eV (22%) too high. In rev-vdW-DF2, 29 differences between them of over 0.2 eV (0.87 on average) were 58% off, and 86% had the right sign. So rev-vdW-DF2 missed our pass mark (0.2 eV and 25%, with differences under 50% off and 85% right in sign). RPBE met it. Trends between faces are barely tested. No measured case had a halogen, a precursor or a large ligand, or was on Mo or a silicide. That check is of clean faces. Among spectators only two values were checked, water's binding among O on Ru and CO's barrier to burning among O on Rh (with 0.44 of a layer, against the measured 0.5), and the mean absolute error was 0.18 eV (20% of the mean size) in rev-vdW-DF2, 0.33 (37%) in r²SCAN+rVV10, 0.18 (21%) in optB88-vdW and 0.27 (30%) in RPBE. These are too few for a pass."], "members": [{"member": "none", "rev-vdW-DF2": 0.03, "r²SCAN+rVV10": -0.06, "optB88-vdW": 0.1, "RPBE": 0.72}, {"member": "cymene*, 1 in the cell, or 0.6 a nm² (cymene is p-cymene, C10H14)", "note": "Its own record lists doubts.", "rev-vdW-DF2": 0.24, "r²SCAN+rVV10": 0.22, "optB88-vdW": 0.28, "RPBE": 0.82}, {"member": "(Cp)*, 2 in the cell, or 1.3 a nm² (Cp is cyclopentadienyl, C5H5)", "note": "Its own record lists doubts.", "rev-vdW-DF2": 0.15, "r²SCAN+rVV10": 0.1, "optB88-vdW": 0.2, "RPBE": 0.83}, {"member": "(EtCp)*, 2 in the cell, or 1.3 a nm² (EtCp is ethylcyclopentadienyl, C7H9)", "note": "Its own record lists doubts.", "rev-vdW-DF2": 0.25, "r²SCAN+rVV10": 0.21, "optB88-vdW": 0.28, "RPBE": 0.99}, {"member": "PhEt*, 2 in the cell, or 1.3 a nm² (PhEt is ethylbenzene, C8H10)", "rev-vdW-DF2": 0.35, "r²SCAN+rVV10": 0.3, "optB88-vdW": 0.39, "RPBE": 1.24}, {"member": "chd*, 2 in the cell, or 1.3 a nm² (chd is 1,3-cyclohexadiene, C6H8)", "note": "Its own record lists doubts.", "rev-vdW-DF2": 0.18, "r²SCAN+rVV10": 0.12, "optB88-vdW": 0.22, "RPBE": 0.86}, {"member": "cod*, 2 in the cell, or 1.3 a nm² (cod is 1,5-cyclooctadiene, C8H12)", "note": "Its own record lists doubts.", "rev-vdW-DF2": 0.24, "r²SCAN+rVV10": 0.22, "optB88-vdW": 0.36, "RPBE": 0.9}, {"member": "dmbd*, 2 in the cell, or 1.3 a nm² (dmbd is 2,3-dimethylbutadiene, C6H10)", "note": "Its own record lists doubts.", "rev-vdW-DF2": 0.18, "r²SCAN+rVV10": 0.15, "optB88-vdW": 0.23, "RPBE": 0.84}, {"member": "dmpd*, 2 in the cell, or 1.3 a nm² (dmpd is 2,4-dimethylpentadienyl, C7H11)", "note": "Its own record lists doubts.", "rev-vdW-DF2": 0.22, "r²SCAN+rVV10": 0.15, "optB88-vdW": 0.29, "RPBE": 0.88}, {"member": "hfac*, 2 in the cell, or 1.3 a nm² (hfac is hexafluoroacetylacetonate, C5HO2F6)", "note": "Its own record lists doubts.", "rev-vdW-DF2": -0.09, "r²SCAN+rVV10": -0.1, "optB88-vdW": -0.07, "RPBE": 0.65}, {"member": "(Cp)*, 3 in the cell, or 1.9 a nm² (Cp is cyclopentadienyl, C5H5)", "note": "Its own record lists doubts.", "rev-vdW-DF2": 0.26, "r²SCAN+rVV10": 0.21, "optB88-vdW": 0.3, "RPBE": 0.95}, {"member": "(EtCp)*, 3 in the cell, or 1.9 a nm² (EtCp is ethylcyclopentadienyl, C7H9)", "rev-vdW-DF2": 0.31, "r²SCAN+rVV10": 0.27, "optB88-vdW": 0.34, "RPBE": 1.05}, {"member": "(MeCp)*, 3 in the cell, or 1.9 a nm² (MeCp is methylcyclopentadienyl, C6H7)", "note": "Its own record lists doubts.", "rev-vdW-DF2": 0.2, "r²SCAN+rVV10": 0.16, "optB88-vdW": 0.24, "RPBE": 0.87}, {"member": "Me-amd*, 3 in the cell, or 1.9 a nm² (Me-amd is N,N'-dimethylacetamidinate, C4H9N2)", "note": "Its own record lists doubts.", "rev-vdW-DF2": 0.29, "r²SCAN+rVV10": 0.27, "optB88-vdW": 0.26, "RPBE": 0.94}, {"member": "acac*, 3 in the cell, or 1.9 a nm² (acac is acetylacetonate, C5H7O2)", "note": "Its own record lists doubts.", "rev-vdW-DF2": 0.15, "r²SCAN+rVV10": 0.11, "optB88-vdW": 0.18, "RPBE": 1.06}, {"member": "chd*, 3 in the cell, or 1.9 a nm² (chd is 1,3-cyclohexadiene, C6H8)", "note": "Its own record lists doubts.", "rev-vdW-DF2": 0.21, "r²SCAN+rVV10": 0.32, "optB88-vdW": 0.19, "RPBE": 0.97}, {"member": "CH2CHCHCH2*, 2 in the cell, or 2.0 a nm²", "note": "Its own record lists doubts.", "rev-vdW-DF2": 0.28, "r²SCAN+rVV10": 0.22, "optB88-vdW": 0.33, "RPBE": 1.01}, {"member": "tmm*, 2 in the cell, or 2.0 a nm² (tmm is trimethylenemethane, C4H6)", "note": "Its own record lists doubts.", "rev-vdW-DF2": 0.22, "r²SCAN+rVV10": 0.15, "optB88-vdW": 0.27, "RPBE": 0.95}, {"member": "acac*, 4 in the cell, or 2.5 a nm² (acac is acetylacetonate, C5H7O2)", "note": "Its own record lists doubts.", "rev-vdW-DF2": 0.33, "r²SCAN+rVV10": 0.19, "optB88-vdW": 0.32, "RPBE": 1.19}, {"member": "CH2CHCH2*, 3 in the cell, or 2.9 a nm²", "note": "Its own record lists doubts.", "rev-vdW-DF2": 0.29, "r²SCAN+rVV10": 0.22, "optB88-vdW": 0.37, "RPBE": 1.12}, {"member": "PF3*, 3 in the cell, or 2.9 a nm²", "note": "Its own record lists doubts.", "rev-vdW-DF2": -0.11, "r²SCAN+rVV10": -0.17, "optB88-vdW": -0.05, "RPBE": 0.63}, {"member": "tmm*, 3 in the cell, or 2.9 a nm² (tmm is trimethylenemethane, C4H6)", "rev-vdW-DF2": 0.76, "r²SCAN+rVV10": 0.67, "optB88-vdW": 0.85, "RPBE": 1.78}, {"member": "Me-amd*, 5 in the cell, or 3.1 a nm² (Me-amd is N,N'-dimethylacetamidinate, C4H9N2)", "rev-vdW-DF2": 0.65, "r²SCAN+rVV10": 0.59, "optB88-vdW": 0.66, "RPBE": 1.51}, {"member": "C2H5*, 4 in the cell, or 3.9 a nm²", "rev-vdW-DF2": 0.57, "r²SCAN+rVV10": 0.55, "optB88-vdW": 0.45, "RPBE": 1.2}, {"member": "C2H5*, 6 in the cell, or 5.9 a nm²", "rev-vdW-DF2": 0.7, "r²SCAN+rVV10": 0.65, "optB88-vdW": 0.71, "RPBE": 1.53}, {"member": "NH*, 6 in the cell, or 5.9 a nm²", "note": "Its own record lists doubts.", "rev-vdW-DF2": 0.24, "r²SCAN+rVV10": 0.17, "optB88-vdW": 0.28, "RPBE": 0.96}, {"member": "CH3*, 7 in the cell, or 6.9 a nm²", "rev-vdW-DF2": 0.35, "r²SCAN+rVV10": 0.31, "optB88-vdW": 0.35, "RPBE": 1.1}, {"member": "Cl*, 7 in the cell, or 6.9 a nm²", "rev-vdW-DF2": 0.58, "r²SCAN+rVV10": 0.51, "optB88-vdW": 0.65, "RPBE": 1.43}, {"member": "O*, 8 in the cell, or 7.9 a nm²", "rev-vdW-DF2": 0.34, "r²SCAN+rVV10": 0.3, "optB88-vdW": 0.4, "RPBE": 1.02}, {"member": "CH*, 10 in the cell, or 9.8 a nm²", "note": "Its own record lists doubts.", "rev-vdW-DF2": 0.19, "r²SCAN+rVV10": 0.1, "optB88-vdW": 0.28, "RPBE": 0.96}, {"member": "CO*, 10 in the cell, or 9.8 a nm²", "note": "Its own record lists doubts.", "rev-vdW-DF2": -0.02, "r²SCAN+rVV10": -0.04, "optB88-vdW": 0.06, "RPBE": 1.03}, {"member": "NH*, 10 in the cell, or 9.8 a nm²", "note": "Its own record lists doubts. ", "rev-vdW-DF2": 0.73, "r²SCAN+rVV10": 0.63, "optB88-vdW": 0.84, "RPBE": 1.62}, {"member": "F*, 12 in the cell, or 11.8 a nm²", "note": "Its own record lists doubts.", "rev-vdW-DF2": 0.36, "r²SCAN+rVV10": 0.24, "optB88-vdW": 0.48, "RPBE": 1.32}, {"member": "O*, 12 in the cell, or 11.8 a nm²", "note": "Its own record lists doubts.", "rev-vdW-DF2": 0.28, "r²SCAN+rVV10": 0.2, "optB88-vdW": 0.33, "RPBE": 0.96}], "agreement": {"margin": 0.05, "all methods but RPBE": {"on_each_member's_sign": {"agree": 31, "disagree": 1, "too_close_to_tell": 2}, "on_each_pair's_order": {"agree": 367, "disagree": 18, "too_close_to_tell": 176}}, "all methods": {"on_each_member's_sign": {"agree": 30, "disagree": 3, "too_close_to_tell": 1}, "on_each_pair's_order": {"agree": 330, "disagree": 56, "too_close_to_tell": 175}}, "r²SCAN+rVV10 against rev-vdW-DF2": {"on_each_member's_sign": {"agree": 32, "disagree": 0, "too_close_to_tell": 2}, "on_each_pair's_order": {"agree": 395, "disagree": 5, "too_close_to_tell": 161}, "mean_difference": -0.0521, "mean_absolute_difference_as_percent_of_the_mean_size": 19.2, "mean_absolute_difference_in_changes_between_members_as_percent_of_their_mean_size": 18.2}, "optB88-vdW against rev-vdW-DF2": {"on_each_member's_sign": {"agree": 31, "disagree": 0, "too_close_to_tell": 3}, "on_each_pair's_order": {"agree": 403, "disagree": 0, "too_close_to_tell": 158}, "mean_difference": 0.0429, "mean_absolute_difference_as_percent_of_the_mean_size": 17.6, "mean_absolute_difference_in_changes_between_members_as_percent_of_their_mean_size": 21.5}, "RPBE against rev-vdW-DF2": {"on_each_member's_sign": {"agree": 30, "disagree": 2, "too_close_to_tell": 2}, "on_each_pair's_order": {"agree": 386, "disagree": 25, "too_close_to_tell": 150}, "mean_difference": 0.764, "mean_absolute_difference_as_percent_of_the_mean_size": 251.0, "mean_absolute_difference_in_changes_between_members_as_percent_of_their_mean_size": 55.3}}}]}